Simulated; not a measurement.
{"film": "amorphous Ga₂O₃", "defect": "one added H", "method": "Plane-wave PAW DFT in VASP 6.6.1, with the potentials In_d, Ga_d_GW, Zn, O and H, at 450 eV, in a periodic amorphous cell of about 72 metal atoms, made self-consistent at the one k-point (¼, ¼, ¼). Each run begins with a rough one in PBEsol, which in a charged cell gives a BRMIX warning, as it starts from neutral atoms. Every run is a single point at a structure that r²SCAN relaxed in our DFT code, in a cell that a learned potential had quenched. A defect's structure is a minimum from a search about one site. It needn't be the lowest there, nor its charge the stable one. The cell has one defect for about 100 O, and a uniform background cancels any charge. Its O are matched to the perfect film's by the least movement, which also names any vacant site, and a distance from the defect is from the nearest of that site and its H. r²SCAN and LAK are meta-GGAs, and HSE06 is a screened hybrid. A shift is a core electron's binding energy, as XPS sees it, less its element's mean in the perfect cell. An initial-state shift has no hole, and is that of the depth of r²SCAN's 1s level, for the metals too. A shift with the hole comes from the cost in total energy of taking an electron from one atom's O 1s, In 3d, Ga 2p or Zn 2p shell and out of the cell, while the valence electrons relax, without spin, and the atoms and the other core electrons are held. That cost less the 1s level's depth is set against its mean over eight O, or two atoms of that metal, drawn at random from the perfect cell, and the difference is added to the initial-state shift. A defect's cell is aligned with the perfect one on the levels of the half of the atoms that lie furthest from the defect. The atoms described are any hydroxyl's O, the nearest metal to any H on metal and, where electrons are trapped, the nearby metal or pair of metals whose spheres gain most s electrons in r²SCAN. Beside an H, those must also match the metals that hold the electrons in our DFT code. If that leaves no O or no metal, the most changed one is added, which is that within 4 Å whose 1s level the defect moves most, up or down. In, Ga and Zn count as bonded to O within 2.65, 2.35 and 2.5 Å, and to H within 2.45, 2.2 and 2.25, and H to O within 1.3.", "film's_making": "The film is modelled by 8 cubic, periodic and stoichiometric cells of 180 atoms, with no surface and no hydrogen of their own. A learned potential cooled each from a melt, at 10 K/ps from 1,900 to 700 K, at no pressure. r²SCAN relaxed the cells to zero pressure, though a cube keeps a shear stress of about 1 GPa, and aged them: it put a vacancy (neutral, and +2) or a proton at each O, or a hydride beside each metal atom, relaxed, undid that and relaxed again, and kept any form that was over 0.04 eV lower with no O–O or metal–metal bond. A wider search can still find lower ones. A sputtered or ALD film isn't made so, and its structure may differ.", "known_errors": "An initial-state shift can have the wrong sign beside a defect: in our first 450 or so defects, r²SCAN's hole added 0.4 to 1.0 eV at a hydroxyl, and took 0.3 to 1.0 eV from a metal with trapped electrons, 0.2 ± 0.1 from a hydride's metal and 0.1 ± 0.2 from an O beside a vacancy. Beside a charged defect that was alone, with no free carriers, the shifts would be roughly 0.2 eV higher for each positive charge and lower for each negative one, which can be 100% of them, and that isn't added. The few drawn atoms leave the zero of the shifts with a hole unsure by about 0.04 eV, or 8% of a shift of 0.5 eV. In five defects' cells, a cutoff of 600 eV or four k-points moved r²SCAN's shifts by at most 0.01 eV, or 2% of their mean size. Between gases, such shifts were within about 5% of those of PySCF with all electrons, though each metal had only two or three gases. No larger cell was tried, and no second code has repeated a film.", "lab_check": "Against hydroxyls' measured O 1s shifts in eight crystalline hydroxides and oxyhydroxides, r²SCAN's were 14% (0.16 eV) off on average, mostly too small, which passes our bar of 25%. LAK's and HSE06's were 12% off. In amorphous InGaZnO₄, ZnGa₂O₄ and ZnAl₂O₄, seven separations of O 1s from a metal's line, less the same in that metal's own oxide, were 92% (0.23 eV) off in r²SCAN, which misses that bar, though the sources themselves scatter by 0.1 to 0.3 eV. The shifts of metal–metal bonds in GaSe and InSe had the right sign and were 33% too small, but are too few for a test. No shift at a vacancy or a hydride was checked.", "series": "XPS shifts: added H atoms in amorphous Ga₂O₃", "cell": {"name": "cell 5, site 116", "atoms_with_no_defect": "Ga72 O108", "side_Å": 12.87, "film's_density_g/cm³": 5.26}, "charge": "−1", "hydrogen_is": "a hydroxyl", "atoms_within_4_Å_of_the_defect_or_described_below,_by_their_numbers_in_this_cell,_xyz_in_Å": "H 180: 0.00 0.00 0.00; O 178: -0.56 0.78 0.19; O 138: 0.17 -1.96 -0.24; Ga 35: -2.10 0.24 1.21; O 90: 1.76 -0.72 1.64; Ga 15: 0.30 2.18 1.26; Ga 0: 0.41 -1.98 1.79; O 116: -1.30 -1.31 2.16; Ga 9: 0.91 -1.93 -1.97; O 148: 2.42 -0.89 -1.41; O 173: -0.01 -0.67 -3.01; O 156: 0.38 1.13 2.85; O 162: 2.03 2.35 0.40; Ga 61: 3.02 -0.93 0.33; O 145: 1.88 1.65 -2.44; O 96: -3.47 -0.84 0.39; O 134: -3.15 1.67 0.40; Ga 36: 0.45 1.06 -3.44; O 140: -2.28 1.33 2.73; Ga 64: 1.92 0.08 3.37; Ga 33: 1.88 3.14 -1.29; Ga 25: -0.19 -3.91 -0.15; Ga 3: -3.06 -2.46 -0.36; Ga 46: -0.75 4.15 2.28", "about_this_form": ["Its H is bonded as at charge +1, and metals nearby trap the two further electrons. Except in Ga-rich films with no In, such forms nearly always lie over their site's form at +1 in HSE06, even with the Fermi level at the conduction edge.", "The film doesn't go back once this defect is undone, so its changes include a lasting rearrangement."], "atoms": [{"line": "O 1s of atom 178", "is": "a hydroxyl's O", "neighbours_(and_how_many_O_each_metal_has)": "Ga at 1.92 Å (5 O), Ga at 1.96 Å (3 O); H at 0.976 Å", "from_the_defect_Å": 0.98, "in_the_perfect_film": "Ga at 1.76 Å (4 O), Ga at 1.83 Å (5 O)", "moved_from_there_Å": 0.21, "initial-state_shift_in_r²SCAN_eV": 0.56, "of_which_the_change_from_the_perfect_film_eV": 1.65, "shift_with_the_hole_eV": {"r²SCAN": 1.05, "LAK": 1.17, "HSE06": 1.06}}, {"line": "Ga 2p of atom 15", "is": "a metal with a share of the trapped electrons", "neighbours": "O at 1.90, 1.94 and 1.96 Å; nearest metal Ga at 2.45 Å", "from_the_defect_Å": 2.54, "in_the_perfect_film": "O at 1.76, 1.82, 1.86 and 2.14 Å; nearest metal Ga at 2.94 Å", "moved_from_there_Å": 0.86, "s_electrons_gained_in_r²SCAN": 0.1, "initial-state_shift_in_r²SCAN_eV": -0.1, "of_which_the_change_from_the_perfect_film_eV": -0.12, "shift_with_the_hole_eV": {"r²SCAN": -0.44, "LAK": -0.45, "HSE06": -0.48}}, {"line": "Ga 2p of atom 46", "is": "a metal with a share of the trapped electrons", "neighbours": "O at 1.81, 1.92 and 1.95 Å; nearest metal Ga at 2.45 Å", "from_the_defect_Å": 4.79, "in_the_perfect_film": "O at 1.76, 1.86, 1.88 and 1.91 Å; nearest metal Ga at 2.80 Å", "moved_from_there_Å": 0.35, "s_electrons_gained_in_r²SCAN": 0.07, "initial-state_shift_in_r²SCAN_eV": -0.53, "of_which_the_change_from_the_perfect_film_eV": 0.06, "shift_with_the_hole_eV": {"r²SCAN": -0.87, "LAK": -0.94, "HSE06": -0.93}}], "other_atoms_within_4_Å": {"columns": "the atom (and its neighbours), its distance from the defect in Å, its initial-state shift in r²SCAN, and the change in that from the perfect film, in eV", "rows": ["O 138 (Ga3) 1.99 -0.71 -0.12", "Ga 35 (5 O) 2.43 -0.13 0.56", "O 90 (Ga3, was Ga4) 2.51 -0.09 -1.39", "Ga 0 (5 O) 2.70 0.13 -0.30", "O 116 (Ga3) 2.84 0.20 0.05", "Ga 9 (5 O) 2.90 0.06 -0.01", "O 148 (Ga3) 2.94 0.06 -0.13", "O 173 (Ga3) 3.09 0.49 0.01", "O 156 (Ga3) 3.09 -0.63 -0.24", "O 162 (Ga3) 3.13 0.28 -0.27", "Ga 61 (4 O) 3.18 -0.04 -0.52", "O 145 (Ga3) 3.50 0.28 -0.09", "O 96 (Ga3) 3.59 0.17 0.13", "O 134 (Ga3) 3.59 -0.56 0.17", "Ga 36 (4 O) 3.63 0.15 -0.11", "O 140 (Ga3) 3.80 -0.55 0.23", "Ga 64 (5 O) 3.87 -0.79 -0.85", "Ga 33 (4 O) 3.88 0.41 -0.01", "Ga 25 (5 O) 3.92 -0.23 0.01", "Ga 3 (4 O) 3.94 0.04 0.10"]}, "initial-state_shifts_in_r²SCAN_of_the_cell's_107_O_other_than_a_hydroxyl's": {"mean_change_from_the_perfect_film_of_the_11_within_4_Å_eV": -0.15, "greatest_eV": {"here": 0.76, "at_the_same_sites_in_the_perfect_film": 1.3}, "number_over_+0.8_eV": {"here": 0, "at_the_same_sites_in_the_perfect_film": 1}}, "rough_addition_to_the_shifts_beside_the_defect_if_it_were_alone,_with_no_background_or_free_carriers,_as_a_point_charge_in_the_film's_calculated_static_permittivity_eV": -0.24, "mean_seconds_for_one_hole_on_16_vCPUs,_with_the_last_two_starting_from_r²SCAN's_orbitals": {"the start in PBEsol": 310, "r²SCAN": 397, "LAK": 372, "HSE06": 3338}, "run_times": ["r²SCAN ground state, with core levels and field gradients, in VASP, 2 runs (180 to 181 atoms): 680 to 764 s each on 16 vCPUs (AMD EPYC).", "single points with a core hole in r²SCAN, then LAK, then HSE06, in VASP, 3 runs (181 atoms): 4,025 to 4,761 s each on 16 vCPUs (AMD EPYC, Intel Xeon).", "LAK ground state, with core levels and field gradients, in VASP (181 atoms): 686 s on 16 vCPUs (AMD EPYC).", "HSE06 ground state, with core levels and field gradients, in VASP (181 atoms): 2,653 s on 16 vCPUs (AMD EPYC)."]}